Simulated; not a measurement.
{"formula": "Sr6PtAg2N", "space_group": "P2_1/c", "property": "electric field gradients and quadrupole couplings", "method": {"name": "r²SCAN", "program": "dft", "known_error": "In our tests on 74 crystals, 83 quadrupole couplings of various elements lay typically 10% from the measured ones, and within 25% four times in five, though small ones can be far off."}, "notes": ["The gradients are for atoms at rest. Vzz is the tensor's principal value of largest size. A coupling is the size of eQVzz/h, for the isotope's tabulated quadrupole moment Q (Stone, IAEA, INDC(NDS)-0833, 2021). A site's number counts its element's sites in the structure's order.", "Spin–orbit coupling is left out, which can move the gradients at and beside Pt. In our tests it moved some heavy elements' by next to nothing, and Bi's in Bi₂Se₃ by over half."], "caution": "Some of these results are doubtful; see the notes after them.", "structure": {"cell": {"a": 7.383, "b": 7.954, "c": 13.002, "beta": 123.9}, "sites": [["Sr", "4e", 0.16, 0.1795, 0.4521], ["Sr", "4e", 0.2759, 0.7125, 0.4497], ["Sr", "4e", 0.3678, 0.0238, 0.2665], ["Pt", "2a", 0, 0, 0], ["Ag", "4e", 0.2139, 0.0826, 0.7483], ["N", "2d", 0.5, 0, 0.5]], "relaxed_in": "r²SCAN", "starting_structure": "a calculated one from the Alexandria database"}, "values": {"sites": {"Sr1": {"Vzz_1e21_V_per_m2": -11.0, "asymmetry": 0.1, "isotope": "87Sr", "quadrupole_coupling_size_MHz": 81.1, "highest_NQR_line_MHz": 13.5}, "Sr2": {"Vzz_1e21_V_per_m2": -11.1, "asymmetry": 0.11, "isotope": "87Sr", "quadrupole_coupling_size_MHz": 81.6, "highest_NQR_line_MHz": 13.6}, "Sr3": {"Vzz_1e21_V_per_m2": -11.5, "asymmetry": 0.18, "isotope": "87Sr", "quadrupole_coupling_size_MHz": 84.7, "highest_NQR_line_MHz": 14.1}, "Pt": {"Vzz_1e21_V_per_m2": null}, "Ag": {"Vzz_1e21_V_per_m2": 2.76, "asymmetry": 0.39}, "N": {"Vzz_1e21_V_per_m2": 0.57, "asymmetry": 0.35, "Vzz_axis": "towards a neighbouring Sr", "isotope": "14N", "quadrupole_coupling_size_MHz": 0.283, "highest_NQR_line_MHz": 0.237}}}, "ground_state": {"method": "r²SCAN", "program": "dft", "energy_above_hull_meV_per_atom": 76, "magnetic_order": "none"}, "notes_on_the_results": {"notes": ["In 10²¹ V/m², Vzz comes out as +3.62 (asymmetry 0.87) at Pt. That isn't given as a value, since it's what is left of large parts that cancel, on which our codes have disagreed.", "By Löwdin's projections, N's p orbital along the axis of Vzz holds 1.40 electrons, and the two across it 1.42 each on average. These counts move charge from anions to cations, so they compare only between sites with like neighbours, and to about 0.03 electron. In our tests an imbalance of under 0.2 electron followed the gradient poorly.", "At Sr1, Sr2, Sr3 and Ag, a coarser mesh of k-points may change the gradient by up to a quarter, or by 0.04 × 10²¹ V/m² where it is small.", "Where the asymmetry is near 1, Vzz's sign and axis say little."]}, "run_times": {"this_property": ["r²SCAN single point with electric field gradients, 2 runs (20 atoms): 32 s (150 k-points) and 47 s (288 k-points) on 16 vCPUs (Intel Xeon).", "r²SCAN single point (20 atoms, 150 k-points): 52 s on 16 vCPUs (Intel Xeon).", "Together these used 35 vCPU-minutes."]}}